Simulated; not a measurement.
{"formula": "Sn", "space_group": "I4_1/amd", "property": "plasma frequency and Fermi velocity", "method": {"name": "r²SCAN", "program": "The DFT code and BoltzTraP2 26.3.1", "known_error": "In our tests on 28 metals, its plasma frequencies missed the measured ones by 13% in the median and were mostly too high, most of all in the magnets Fe and FeSn, at 1.7 and 2.6 times the measured."}, "notes": ["BoltzTraP2 interpolated the bands from 9063 irreducible k-points. The sums over the Fermi surface are at 300 K, without spin–orbit coupling. The plasma frequency is Drude's, unscreened. All electrons are taken to have one mean free path λ, which isn't calculated. Correlations that make electrons heavier are left out.", "The remaining notes are on the crystal's structure and ground state.", "A crystal with this formula and space group has been made, but this one began from another, predicted structure, and needn't have the same arrangement of atoms.", "r²SCAN puts grey tin, the reference for Sn, about 0.1 eV per atom too far below white tin, the metal (against the real difference in Mehl et al., arXiv:2010.07168). So a metal's formation energy can be about 0.1 eV too high for each Sn atom, as our fit to measured intermetallics also finds, with a wide scatter. That changes its energy above the hull only where elemental Sn is a competing phase."], "caution": "The crystal's structure or ground state is in some doubt; see the notes after the results.", "structure": {"origin_choice": 2, "cell": {"a": 8.507, "c": 3.135}, "sites": [["Sn", "8c", 0, 0, 0]], "relaxed_in": "r²SCAN", "starting_structure": "a calculated one from the Open Quantum Materials Database"}, "values": {"plasma_frequency_eV": 9.11, "rms_fermi_velocity_1e5_m_per_s": 12.6, "resistivity_times_mean_free_path_1e-16_ohm_m2": 8.2, "lowest_plasma_frequency_eV": 8.91, "highest_plasma_frequency_eV": 9.21, "resistivity_times_mean_free_path_along_best_axis_1e-16_ohm_m2": 8.06, "resistivity_times_mean_free_path_along_worst_axis_1e-16_ohm_m2": 8.27}, "ground_state": {"method": "r²SCAN", "program": "dft", "energy_above_hull_meV_per_atom": 227, "magnetic_order": "none"}, "notes_on_the_results": {"notes": ["The plasma frequency is 9.21 eV in the ab plane and 8.91 along c, with a root mean square of 9.11. On their own k-mesh, these sums have 0.57 states per eV and atom at the Fermi level.", "The resistivity times λ is 8.27 × 10⁻¹⁶ Ω m² in the ab plane and 8.06 along c, with a harmonic mean of 8.20.", "The remaining notes are on the crystal's structure and ground state.", "Another structure of this formula, a measured one (COD 9008568) in space group Fd-3m, lies 227 meV per atom below the crystal."]}, "run_times": {"this_property": ["r²SCAN single point with band energies, 8 runs (4 atoms, 375 k-points): from 7 s (bands at 78 k-points) to 22 s (bands at 320 k-points) on 4 vCPUs, summing to 1.7 min.", "r²SCAN single point with band energies, 7 runs (4 atoms, 375 k-points): from 7 s (bands at 1,170 k-points) to 23 s (bands at 2,266 k-points) on 16 vCPUs, summing to 1.7 min.", "BoltzTraP2, band interpolation and Boltzmann transport, 5 runs (4 atoms, 8 bands): from 11 s (210 irreducible k-points) to 82 s (3,105 irreducible k-points) on 4 vCPUs, summing to 2.4 min.", "BoltzTraP2, band interpolation and Boltzmann transport (4 atoms, 8 bands, 9,063 irreducible k-points): 7.6 min on 32 vCPUs (Intel Xeon).", "Together these used 4.8 vCPU-hours."]}}